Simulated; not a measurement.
{"material": "amorphous Al₇₇Ti₁₄Hf₉ oxide", "family": "optical oxide films and glasses", "design": {"base": "Al", "second": "Hf", "second_percent": 9, "third": "Ti", "third_percent": 14, "fourth": null, "fourth_percent": 0}, "nominal_atomic_percent": {"Al": 29.45, "Hf": 3.44, "O": 61.76, "Ti": 5.35}, "method": "One cell of this glass, which learned potentials quenched from the melt and DFT then relaxed. One cell's values scatter about the glass's. Springs kept the hot anions from pairing. So fast a quench leaves more disorder than a real glass has, and the composition may really crystallise or unmix. VASP then calculated the cells in r²SCAN+rVV10 at one k-point, without spin. A learned potential proposes how the ions follow a strain or a field, and directions in which it slides are pinned. That can leave one cell's modulus a fifth too high. The moduli are Voigt's averages, an upper bound. Neighbours are counted within 1.32 times the cation's usual distance to its three nearest anions, and their means are over the cations. The mean bond length averages each kind of bond's median. The formation energy is from the elements' crystals and molecules, with no correction. The electrons' responses are plain r²SCAN's. The spectrum is of independent electrons on a finer mesh, with the empty bands raised by HSE06's shift. Tauc's line is fitted where α is 30,000 to 200,000 per cm, and no gap is given where it ends well below the cells' lowest transitions. The index is at 633 nm, from ε∞ in a finite field, with that spectrum's dispersion.", "check_against_measurements": {"summary": "Against measurements on dense films and bulk glasses of oxides and oxynitrides, this method's mean error, and its root-mean-square error in a change, were: density 1% low and 5% (45 cases); Young's modulus 18% low and 21% (29 cases); index 1% high and 3% (34 cases); dielectric constant κ 3% low and 37% (76 cases); Tauc gap 13% low and 23% (31 cases, and 1 with no value). Over amorphous materials of all sorts, they were 1% high and 2% for 50 bond lengths, and 1% high and 13% for 53 coordination numbers. No formation energy or thermal conductivity was compared.", "properties": {"density": {"bar": "met", "least_change_taken_as_resolved": "12%"}, "Young's modulus": {"bar": "missed, with an error in a change of 21% (23% among films), against a bar of 11% and 64% for predicting no change", "least_change_taken_as_resolved": "26%"}, "refractive index": {"bar": "missed, with an error in a change of 4.1% among films, against a bar of 3.5% and 19% for predicting no change", "least_change_taken_as_resolved": "7%"}, "dielectric constant κ": {"bar": "missed, with an error in a change of 37% (45% among films), against a bar of 15% and 90% for predicting no change", "least_change_taken_as_resolved": "57%"}, "Tauc gap": {"bar": "missed, with an error in a change of 23%, against a bar of 9% and 39% for predicting no change", "least_change_taken_as_resolved": "26%"}, "mean bond length": {"bar": "missed, with an error in a change of 2.7% among films, against a bar of 2% and 22% for predicting no change", "least_change_taken_as_resolved": "4%"}, "mean coordination number": {"bar": "missed, with an error in a change of 13% (15% among films), against a bar of 10% and 69% for predicting no change", "least_change_taken_as_resolved": "17%"}}}, "atoms_in_the_cell": {"Al": 30, "Hf": 3, "O": 63, "Ti": 6}, "density_g_per_cm3": 3.928, "youngs_modulus_gpa": 151.149, "mean_coordination": 4.949, "mean_bond_length_angstrom": 1.868, "formation_energy_ev_per_atom": -3.266, "bulk_modulus_gpa": 130.405, "shear_modulus_gpa": 57.831, "failures": [], "structure_from_the_learned_potential": {"cubic_cell_side_angstrom": 10.379, "positions_angstrom": {"Al": [[1.237, 6.15, 2.138], [2.399, 3.278, 1.68], [5.715, 1.053, 1.459], [10.096, 0.684, 5.099], [2.866, 7.809, 7.147], [3.259, 1.776, 9.725], [5.225, 3.814, 0.076], [10.133, 3.693, 3.351], [2.407, 7.958, 10.374], [9.446, 7.982, 4.011], [6.705, 6.62, 0.062], [3.799, 3.698, 7.571], [7.401, 0.224, 6.67], [7.976, 1.507, 3.753], [9.245, 9.737, 8.568], [0.533, 1.212, 0.223], [3.909, 5.866, 1.746], [2.124, 9.905, 4.914], [7.853, 9.509, 1.456], [6.912, 4.748, 7.977], [0.745, 9.394, 2.409], [8.072, 2.455, 1.062], [6.553, 7.42, 2.754], [2.576, 2.797, 4.815], [5.124, 9.221, 9.923], [9.69, 7.833, 0.1], [9.129, 6.994, 7.545], [3.088, 0.56, 2.268], [9.02, 2.355, 8.597], [0.736, 4.215, 8.044]], "Hf": [[5.759, 3.344, 5.452], [4.133, 6.128, 4.885], [0.646, 5.751, 5.372]], "O": [[6.102, 5.095, 9.673], [5.261, 4.531, 7.201], [1.162, 0.584, 1.699], [7.763, 1.006, 2.053], [4.258, 3.087, 9.164], [1.49, 1.244, 5.412], [6.078, 9.518, 5.896], [8.881, 9.468, 10.339], [6.632, 2.54, 3.913], [1.84, 2.448, 0.138], [10.12, 10.318, 6.811], [3.801, 2.385, 6.281], [6.334, 2.622, 0.749], [8.191, 3.846, 8.959], [9.688, 2.021, 3.821], [9.344, 9.027, 2.514], [6.296, 10.09, 0.498], [7.528, 4.031, 6.33], [0.575, 0.219, 9.144], [8.415, 6.371, 9.722], [7.468, 7.727, 1.24], [7.861, 7.049, 3.884], [7.381, 6.417, 7.218], [4.008, 1.269, 0.809], [3.92, 4.148, 1.252], [6.11, 5.376, 4.69], [5.58, 6.329, 1.595], [8.289, 0.497, 5.152], [6.797, 9.275, 3.08], [2.512, 6.423, 0.875], [2.557, 7.504, 8.748], [2.344, 6.741, 5.808], [3.041, 0.954, 8.219], [0.433, 4.544, 9.713], [10.086, 6.353, 1.139], [2.289, 4.425, 7.387], [1.147, 3.9, 4.741], [3.888, 0.017, 5.157], [10.006, 8.046, 8.64], [3.924, 4.118, 4.724], [3.679, 9.049, 0.448], [2.473, 9.512, 3.191], [2.217, 9.388, 6.646], [7.845, 8.96, 7.508], [0.347, 9.519, 4.395], [6.073, 1.522, 6.642], [4.837, 0.456, 2.883], [5.909, 7.735, 9.3], [10.141, 5.459, 7.219], [8.229, 0.899, 8.13], [8.858, 3.85, 1.774], [9.258, 4.841, 4.407], [1.058, 4.311, 2.198], [4.6, 7.408, 6.615], [2.998, 6.052, 3.231], [2.723, 2.203, 3.075], [0.228, 2.511, 7.779], [9.355, 1.975, 10.343], [9.441, 7.235, 5.733], [0.493, 6.902, 3.6], [0.923, 8.471, 0.836], [5.02, 7.7, 3.822], [5.082, 9.727, 8.192]], "Ti": [[4.483, 0.565, 6.81], [9.369, 4.939, 0.187], [1.236, 0.656, 7.476], [6.115, 8.149, 7.458], [5.336, 9.485, 4.127], [7.855, 5.661, 5.265]]}}, "structure_relaxed_by_dft": {"cubic_cell_side_angstrom": 10.373, "positions_angstrom": {"Al": [[1.238, 6.144, 2.143], [2.399, 3.277, 1.676], [5.713, 1.055, 1.467], [10.091, 0.683, 5.093], [2.871, 7.796, 7.135], [3.261, 1.771, 9.719], [5.22, 3.81, 0.073], [10.131, 3.689, 3.353], [2.394, 7.955, 10.365], [9.441, 7.983, 4.014], [6.698, 6.622, 0.056], [3.793, 3.697, 7.566], [7.401, 0.221, 6.668], [7.971, 1.5, 3.745], [9.252, 9.731, 8.562], [0.535, 1.211, 0.224], [3.902, 5.873, 1.733], [2.12, 9.883, 4.911], [7.849, 9.508, 1.448], [6.904, 4.742, 7.973], [0.74, 9.387, 2.41], [8.066, 2.455, 1.054], [6.553, 7.42, 2.744], [2.572, 2.803, 4.812], [5.115, 9.223, 9.916], [9.672, 7.833, 0.106], [9.121, 6.989, 7.56], [3.084, 0.558, 2.274], [9.007, 2.357, 8.594], [0.729, 4.213, 8.045]], "Hf": [[5.757, 3.348, 5.446], [4.131, 6.13, 4.874], [0.64, 5.744, 5.378]], "O": [[6.095, 5.098, 9.669], [5.26, 4.522, 7.195], [1.164, 0.582, 1.699], [7.761, 1.004, 2.046], [4.265, 3.074, 9.152], [1.493, 1.236, 5.413], [6.093, 9.499, 5.897], [8.876, 9.47, 10.33], [6.628, 2.535, 3.904], [1.841, 2.448, 0.135], [10.113, 10.306, 6.807], [3.803, 2.382, 6.271], [6.329, 2.622, 0.75], [8.173, 3.841, 8.958], [9.685, 2.015, 3.816], [9.335, 9.024, 2.513], [6.289, 10.082, 0.501], [7.53, 4.032, 6.328], [0.582, 0.22, 9.136], [8.417, 6.381, 9.696], [7.488, 7.714, 1.232], [7.852, 7.05, 3.888], [7.367, 6.415, 7.219], [4.005, 1.265, 0.813], [3.919, 4.153, 1.252], [6.104, 5.371, 4.688], [5.57, 6.346, 1.589], [8.284, 0.494, 5.147], [6.794, 9.269, 3.063], [2.497, 6.419, 0.864], [2.566, 7.51, 8.741], [2.341, 6.738, 5.796], [3.035, 0.956, 8.207], [0.425, 4.535, 9.716], [10.072, 6.349, 1.142], [2.277, 4.416, 7.376], [1.139, 3.895, 4.735], [3.887, 10.36, 5.167], [10.01, 8.043, 8.641], [3.912, 4.123, 4.731], [3.671, 9.037, 0.45], [2.467, 9.501, 3.188], [2.203, 9.37, 6.644], [7.846, 8.949, 7.511], [0.344, 9.508, 4.392], [6.074, 1.522, 6.635], [4.834, 0.454, 2.892], [5.9, 7.738, 9.29], [10.131, 5.459, 7.224], [8.226, 0.9, 8.119], [8.858, 3.842, 1.775], [9.248, 4.841, 4.4], [1.058, 4.307, 2.199], [4.599, 7.406, 6.61], [2.995, 6.058, 3.224], [2.723, 2.204, 3.076], [0.217, 2.517, 7.78], [9.35, 1.967, 10.334], [9.43, 7.222, 5.736], [0.486, 6.891, 3.602], [0.916, 8.463, 0.841], [5.03, 7.697, 3.824], [5.093, 9.738, 8.188]], "Ti": [[4.485, 0.569, 6.806], [9.354, 4.949, 0.191], [1.244, 0.64, 7.469], [6.123, 8.132, 7.449], [5.346, 9.481, 4.127], [7.852, 5.664, 5.259]]}}, "run_times": ["melt and quench on the learned potential PET-MAD-S 1.6, 6 runs (102 atoms): 3,788 to 5,838 s each on 4 vCPUs (AMD EPYC, Intel Xeon).", "r²SCAN+rVV10 relaxation in VASP, 6 runs (102 atoms): 234 to 709 s each on 16 vCPUs (AMD EPYC, Intel Xeon).", "r²SCAN response to a field in VASP, 4 runs (102 atoms): 608 to 1,109 s each on 16 vCPUs (AMD EPYC, Intel Xeon).", "r²SCAN+rVV10 force constants in VASP, 4 runs (102 atoms): 480 to 879 s each on 16 vCPUs (AMD EPYC, Intel Xeon).", "r²SCAN+rVV10 elastic constants in VASP, 6 runs (102 atoms): 699 to 1,951 s each on 16 vCPUs (AMD EPYC, Intel Xeon).", "HSE06 levels in VASP, 4 runs (102 atoms): 92 to 131 s each on 16 vCPUs (Intel Xeon).", "r²SCAN optical spectrum in VASP, 4 runs (102 atoms): 358 to 566 s each on 16 vCPUs (AMD EPYC, Intel Xeon)."]}